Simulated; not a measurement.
{"formula": "W2Ir5Pt", "space_group": "Amm2", "property": "Mössbauer parameters", "of": {"nucleus": "193Ir"}, "method": {"name": "r²SCAN", "program": "dft", "known_error": "These runs use's own PAW data, which differ from the ground state's."}, "notes": ["Spin–orbit coupling is left out, which can move the gradients at and beside W, Ir and Pt. In our tests it moved some heavy elements' by next to nothing, and Bi's in Bi₂Se₃ by over half."], "values": {"sites": {"Ir1": {"isomer_shift_mm_per_s": 0.43, "quadrupole_splitting_mm_per_s": -0.55, "Vzz_1e21_V_per_m2": -3.52, "asymmetry": 0.17, "Vzz_axis": "along a"}, "Ir2": {"isomer_shift_mm_per_s": 0.27, "quadrupole_splitting_mm_per_s": 0.33, "Vzz_1e21_V_per_m2": 2.15, "asymmetry": 0.22, "Vzz_axis": "at 76° to its shortest bond (to W)"}, "Ir3": {"isomer_shift_mm_per_s": 0.28, "quadrupole_splitting_mm_per_s": 0.99, "Vzz_1e21_V_per_m2": 5.85, "asymmetry": 0.78, "Vzz_axis": "towards a neighbouring Pt"}}, "mean_isomer_shift_mm_per_s": 0.31}, "structure": {"cell": {"a": 4.415, "b": 5.535, "c": 9.541}, "sites": [["W", "2a", 0, 0, 0], ["W", "2b", 0.5, 0, 0.3287], ["Ir", "2a", 0, 0, 0.4991], ["Ir", "4d", 0, 0.2473, 0.2476], ["Ir", "4e", 0.5, 0.2469, 0.5793], ["Pt", "2b", 0.5, 0, 0.8322]], "relaxed_in": "r²SCAN", "starting_structure": "a calculated one from the Open Quantum Materials Database"}, "ground_state": {"method": "r²SCAN", "program": "dft", "energy_above_hull_meV_per_atom": 48, "magnetic_order": "none"}, "notes_on_the_results": {"notes": ["The parameters are for atoms at rest. Velocities are for the γ ray of 73 keV. The splitting has the sign of eQVzz, for the ground level's tabulated quadrupole moment Q of +751 mb (Stone, IAEA, INDC(NDS)-0833, 2021). A site's number counts its element's sites in the structure's order.", "By Löwdin's projections in the DFT code, Ir1's d orbitals hold 7.86 electrons, and dxy + dx²−y² − (dxz + dyz)/2 − dz² is +0.04, with z along the axis of Vzz; Ir2's d orbitals hold 7.90 electrons, and dxy + dx²−y² − (dxz + dyz)/2 − dz² is 0.00, with z along the axis of Vzz; Ir3's d orbitals hold 7.89 electrons, and dxy + dx²−y² − (dxz + dyz)/2 − dz² is −0.05, with z along the axis of Vzz. These counts move charge from anions to cations, so they compare only between sites with like neighbours, and to about 0.03 electron. A positive imbalance makes Vzz more positive, but uneven p orbitals, which aren't counted, often outweigh it.", "The isomer shift is against Ir metal, from the density at the nucleus by a straight line that is fitted to the measured shifts of 7 sites. So few sites make the known error itself unsure, and five of them are complex ions, which we calculated in salts of our own choice."]}, "run_times": {"this_property": ["r²SCAN single point with electric field gradients (8 atoms, 3,744 k-points): 2.5 min on 4 vCPUs (Intel Xeon).", "r²SCAN single point with electric field gradients on a coarser k-mesh as a check (8 atoms, 1,728 k-points): 70 s on 4 vCPUs (Intel Xeon).", "r²SCAN single point (8 atoms, 756 k-points): 41 s on 4 vCPUs (AMD EPYC).", "Together these used 17 vCPU-minutes."]}}